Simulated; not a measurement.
{"formula": "Y2Si3", "space_group": "Imm2", "property": "orbital make-up of the electronic states", "method": {"name": "r²SCAN, with Löwdin's projections of the states", "program": "our DFT code", "known_error": "In our tests on 61 crystals, our DFT code and VASP agreed within 0.05 eV on a centre and 1 point on a share nine times in ten, but another choice of orbitals often changes a share by 10 to 60% of itself, and typically moves a centre by 0.1 eV, or by 0.3 for an early metal's d and 0.7 for a metal's p."}, "notes": ["Our DFT code projects the states on free atoms' orbitals, made orthogonal by Löwdin's method, and our own script averages over energy, so counts and shares are approximate.", "A shell's centre is the mean energy of the middle 80% of its filled states, over all its element's atoms, and its marks are the means around their 10% and 90% points. Its count includes its share of the bonds, so a formally empty shell has one too.", "Energies are from the Fermi level, and states are counted down to −17 eV. A shell may have gaps between its marks, so its centre is a mean and needn't be a level. Weight in a distant band can pull a mark far out, and the centre too.", "Densities of states are of both spins, and are converged to about 5%, except beside narrow peaks and in dips. Those at the Fermi level are averaged over about 0.1 eV, so beside a steep edge they take in its tail.", "The rest of the states lies in shells that aren't named, such as most elements' outer s, or in no orbital, as between the atoms. Most metals' empty p shells aren't projected on, so their neighbours' counts and shares take in part of that weight.", "The d shell of Y is wide enough to take in part of the neighbours' states, so its weight in the filled states and at the Fermi level can be too high."], "caution": "The crystal's structure or ground state is in some doubt; see the notes after the results.", "structure": {"cell": {"a": 3.86, "b": 4.04, "c": 13.783}, "sites": [["Y", "2a", 0, 0, 0], ["Y", "2b", 0, 0.5, 0.2545], ["Si", "2a", 0, 0, 0.4256], ["Si", "2a", 0, 0, 0.5935], ["Si", "2b", 0, 0.5, 0.8264]], "relaxed_in": "r²SCAN", "starting_structure": "a calculated one from the Alexandria database"}, "values": {"filled_shells": {"Y 4d": {"electrons_per_atom": 2.2, "centre_eV": -2.42, "lower_mark_eV": -7.5, "upper_mark_eV": -0.5}, "Si 3p": {"electrons_per_atom": 2.9, "centre_eV": -3.13, "lower_mark_eV": -7.4, "upper_mark_eV": -0.9}}, "states_at_the_fermi_level_per_eV_per_atom": 0.26, "mean_states_per_eV_per_atom_in_ranges_from_the_fermi_level": {"−1.5 to 0 eV": 0.5, "−0.3 to 0 eV": 0.31, "0 to 0.3 eV": 0.27, "0 to 1.5 eV": 0.39}, "shares_at_the_fermi_level_percent": {"Y 4d": 51, "Si 3p": 38, "the rest": 11}, "states_at_the_fermi_level_per_eV_per_atom_of_its_element": {"Y 4d": 0.33, "Si 3p": 0.16}}, "ground_state": {"method": "r²SCAN", "program": "our DFT code", "energy_above_hull_meV_per_atom": 88, "magnetic_order": "none"}, "notes_on_the_results": {"notes": ["Within 1.5 eV of the Fermi level the density of states, per eV and atom and averaged over about 0.1 eV, is highest (0.64) at −0.60 eV. Within 1.5 eV of the Fermi level it is lowest (0.18) at +1.05 eV.", "The remaining notes are on the crystal's structure and ground state.", "Another structure of this formula, one built by analogy with a form of Tb₂Si₃, in space group Cmcm, lies 44 meV per atom below the crystal."]}, "run_times": {"this_property": ["Our DFT code, r²SCAN single point with density of states (5 atoms, 10×10×10 k-mesh, 18×18×18 k-mesh for the density of states): 20 s on 16 vCPUs (AMD EPYC)."]}}